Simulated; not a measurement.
{"step": "Rh(CH2CHCH2)3* + O* → Rh(CH2CHCH2)2(CH2CHCH)* + OH*", "covered_by": "O*, 16 in the cell, or 10.2 a nm²", "face": "Rh(111)", "about": "Part of a network of reactions for the thermal atomic layer deposition of Rh on itself. The slab was cut from the crystal at rev-vdW-DF2's lattice (a = 3.811 Å), and is 6.6 Å thick, with its lowest 50% of atoms held. In rev-vdW-DF2's tests of this slab with Cl, CO and an adatom, a finer k-mesh than the energies' moved an energy of adsorption by up to 0.01 eV (0.6%), a wider cell (where the site was the same) by 0.04 eV (2.1%), and more held layers by 0.06 eV (3.0%), where the percentages are of those energies' mean size. The clean slab has no moment in rev-vdW-DF2, but r²SCAN+rVV10 has a magnetic state that is 3 meV an atom lower, which isn't used.", "method": "Plane-wave PAW DFT in our DFT code. rev-vdW-DF2 made the structures and vibrations, from starts that learned potentials proposed, and r²SCAN+rVV10, optB88-vdW and RPBE are single points on those structures. optB88-vdW is close kin to rev-vdW-DF2, so their agreement shows little. RPBE has no dispersion, so it binds large fragments too weakly, to the slab and to each other. A star marks what is adsorbed. Energies are electronic, with no zero-point energy unless they say so. PET-MAD ran with D3 dispersion. The slab is Rh100, with its lowest 50 atoms held, in a cell of 1.57 nm² by 27.5 Å, with a dipole correction. Its k-mesh is 2×2 shifted for structures and 3×3 for energies, which are extrapolated from a Gaussian smearing of 0.2 eV. Each energy had a search for lower electronic states. rev-vdW-DF2's also tested for a magnet, and the other methods have spin only where it found one. In a bond or a structure the slab's atoms are marked (s) and the layer's (l), and z is from the slab's highest atom under the layer alone. Atoms count as bonded within 1.22 times the sum of their covalent radii plus 0.1 Å, and hollows of different stacking aren't told apart. Wavenumbers are with the slab held still, so by the reduced mass the stretch of a bond to one of its atoms is too low, by up to about half where that atom is much the lighter. The layer is held still too, so the stretch of a heavy atom's bond to one of its light atoms can be several times too low. The layer's copies are spectators, and whatever the equation names is added to them. Every structure has that same count, which stay whole on the slab but are arranged anew, and its energy is taken against the layer alone, as its own search arranged it, which needn't be the lowest way. What is added can squeeze the spectators into the rest of a small cell, which can cost more than on a wide face at this coverage. Only a metal atom that is added, bare or in a complex, may bond to spectators, and not if one of its ligands is their like. Any other bond to one counts as another species, and so as another step. Whether such a layer would form, or last at a process's temperature, isn't tested here. Each reactant and product is at its lowest found, in a cell of its own with the whole layer. But Rh(CH2CHCH2)3* was sought by landing the free molecule, so a lower form may lie behind a barrier. A path may pass through such a form, and the values still count from the given one.", "the_layer_alone_in_rev-vdW-DF2": {"copies_by_their_bonds": {"O to 3 Rh": 16}}, "search": "The learned potential PET-MAD began 18 scans and 40 guesses with the bonds half made, tried tops in 64 further arrangements of the spectators, and refined the lowest. A further search put DFT's top on the clean face among the spectators. DFT tried only the lowest few paths, and a lower one may exist. Moves between sites, of the spectators too, are taken to be faster than the step.", "known_errors": ["Against 15 barriers of small molecules on Ru, Rh, Ir and NiAl, derived from measurements (three are those of functionals that match molecular beams, one of them RPBE), the mean absolute error was 0.41 eV (46% of the mean size) in rev-vdW-DF2, 0.50 (55%) in r²SCAN+rVV10, 0.35 (39%) in optB88-vdW and 0.16 (18%) in RPBE. On average rev-vdW-DF2 put the 7 from the gas 0.56 eV (77%) too low, the 5 splittings on the surface 0.29 eV (31%) too low and the 3 recombinations 0.28 eV (22%) too high. In rev-vdW-DF2, 29 differences between them of over 0.2 eV (0.87 on average) were 58% off, and 86% had the right sign. So rev-vdW-DF2 missed our pass mark (0.2 eV and 25%, with differences under 50% off and 85% right in sign). RPBE met it. Trends between faces are barely tested. No measured case had a halogen, a precursor or a large ligand, or was on Mo or a silicide.", "In all 26 whole reactions that were checked against tabulated enthalpies (of metal halides, carbonyls and RuO₄), all four methods put the way from the gaseous precursor to the film too far uphill, by a mean 1.6 to 1.9 eV a molecule (47% to 57% of the mean size). Their spread doesn't show this error, and how it's shared among the steps is unknown.", "That check is of clean faces. Among spectators only two values were checked, water's binding among O on Ru and CO's barrier to burning among O on Rh (with 0.44 of a layer, against the measured 0.5), and the mean absolute error was 0.18 eV (20% of the mean size) in rev-vdW-DF2, 0.33 (37%) in r²SCAN+rVV10, 0.18 (21%) in optB88-vdW and 0.27 (30%) in RPBE. These are too few for a pass.", "A lower arrangement may exist. A fragment that is no step's reactant has seldom had such a start.", "Of 161 random states and tops on covered faces, a search twice as long from another seed found one lower by over 0.1 eV for 29 (18%), by 1.12 eV at most, and only a higher one for 25. It found one for 1 of the 2 that had none.", "In 14 random cases with no spin in the narrower cells, VASP's r²SCAN+rVV10 gave the saddles' heights over their two ends within 0.008 eV of this program's on average (1.0% of their mean size), and 0.04 eV at worst."], "outcome": "The top is a saddle that was converged on DFT's forces, with a negative curvature along its mode. DFT relaxations from its two sides gave the structures before and after it. Those could stop at 0.05 eV/Å, so either may be a shelf and no true minimum.", "top_above_the_reactants_eV": {"covered": {"rev-vdW-DF2": 1.7, "r²SCAN+rVV10": 1.79, "optB88-vdW": 1.75, "RPBE": 1.98, "range": "0.28 eV, 16% of their mean size (0.09 eV without RPBE)"}, "clean": {"rev-vdW-DF2": 1.11, "r²SCAN+rVV10": 1.18, "optB88-vdW": 1.14, "RPBE": 1.12}}, "rise_of_the_top_from_the_clean_face_eV": {"rev-vdW-DF2": 2.98, "r²SCAN+rVV10": 2.95, "optB88-vdW": 2.83, "RPBE": 2.4, "range": "0.58 eV, 21% of their mean size (0.15 eV without RPBE)", "signs": "agree"}, "rates": {"about": "By transition-state theory, at kT/h over the highest in free energy of the top and the two sides, with no tunnelling, diffusion or count of equivalent paths. Where two fragments meet, a constant is per site, and is to be multiplied by both coverages. The adsorbate's atoms vibrate harmonically on a rigid slab, with imaginary modes and those under 50 cm⁻¹ raised to that, which understates the entropy of what is loosely bound. They leave out the layer's own vibrations and the entropy of its arrangements. The products apart have no energy here, so no rise to them is counted.", "°C": [200, 300, 400], "forward": {"rev-vdW-DF2_zero_point_change_to_the_top_eV": -0.16, "rev-vdW-DF2_prefactor_over_the_top_at_300_°C_per_s": "8.7e+12", "log10_rate_constant_per_s": {"rev-vdW-DF2": [-3.6, -0.6, 1.5], "r²SCAN+rVV10": [-4.5, -1.4, 0.8], "optB88-vdW": [-4.2, -1.1, 1.0], "RPBE": [-6.5, -3.1, -0.6], "range": [2.9, 2.5, 2.1], "range_without_RPBE": [0.9, 0.8, 0.7]}}}, "in_rev-vdW-DF2": {"apart": {"Rh(CH2CHCH2)3*": "C to 1 Rh", "O*": "O to 3 Rh"}, "along_the_path": {"before": {"eV_against_the_top_on_the_structures_mesh": -1.08, "parting_C2–H3_Å": 1.09, "forming_H3–O26_Å": 2.71, "bonded": "C to 1 Rh (×3); O to 3 Rh"}, "top": {"eV_against_the_top_on_the_structures_mesh": 0.0, "parting_C2–H3_Å": 1.34, "forming_H3–O26_Å": 1.31, "bonded": "C to 1 Rh (×2); O to 2 Rh"}, "after": {"eV_against_the_top_on_the_structures_mesh": -0.46, "parting_C2–H3_Å": 2.17, "forming_H3–O26_Å": 0.99, "bonded": "C to 1 Rh (×2); O to 2 Rh"}}, "at_the_top": {"bonds_to_the_slab_Å": {"C2–Rh(s)": [2.16], "C7–Rh(s)": [2.22], "O26–Rh(s)": [2.01, 2.02]}, "own_bonds_Å": {"Rh1–C2": 2.29, "C2–H3": 1.34, "Rh1–C5": 2.33, "C2–C5": 1.44, "C5–C7": 1.43, "Rh1–C10": 2.11, "Rh1–C13": 2.14, "C10–C13": 1.43, "Rh1–C15": 2.21, "C13–C15": 1.41, "Rh1–C18": 2.23, "Rh1–C21": 2.17, "C18–C21": 1.4, "Rh1–C23": 2.17, "C21–C23": 1.42}, "bader_charge_e": -0.04, "bader_charges_e": {"Rh1": 0.55, "C2": -0.37, "C5": -0.1, "C7": -0.13, "C10": -0.06, "C13": -0.05, "C15": -0.08, "C18": -0.13, "C21": -0.04, "C23": -0.1, "O26": -0.8}, "work_function_eV": {"the_layer_alone": 6.56, "with_it": 4.53}, "wavenumbers_cm-1": "1351i 26 46 64 82 84 100 127 139 157 181 192 239 286 310 334 347 357 361 384 403 428 442 466 496 500 533 556 723 749 755 760 785 890 905 910 924 930 938 944 948 977 985 988 1013 1014 1021 1053 1086 1181 1192 1212 1222 1226 1240 1371 1378 1386 1398 1436 1453 1458 1484 1490 2995 3007 3016 3016 3020 3025 3044 3066 3068 3092 3105 3106 3131 3140", "to_the_nearest_spectators_Å": ["H19–O(l) 2.16", "H6–O(l) 2.16", "H4–O(l) 2.43"], "structure_Å": "Rh1 0.00 0.00 4.04; C2 -0.24 -0.72 1.88; H3 -1.19 0.22 1.78; H4 -0.76 -1.67 2.02; C5 1.16 -0.82 2.20; H6 1.54 -1.82 2.46; C7 2.17 0.17 2.02; H8 1.89 1.23 2.05; H9 3.17 -0.04 2.43; C10 -1.53 -1.32 4.65; H11 -2.31 -1.48 3.90; H12 -1.89 -0.98 5.63; C13 -0.31 -2.05 4.56; H14 -0.15 -2.76 3.74; C15 0.76 -1.61 5.35; H16 0.60 -1.25 6.37; H17 1.77 -1.96 5.13; C18 -0.24 2.17 3.60; H19 -0.80 2.50 2.72; H20 0.81 2.48 3.64; C21 -0.91 1.82 4.78; H22 -2.00 1.80 4.80; C23 -0.15 1.23 5.82; H24 0.89 1.55 5.99; H25 -0.65 0.82 6.70; O26 -2.28 0.84 1.42; Rh(s) -0.27 -0.37 -0.25; Rh(s) 2.30 -0.26 -0.15; Rh(s) -2.94 -0.28 -0.14; Rh(s) -1.68 1.92 -0.16; O(l) -1.61 3.53 1.01; O(l) 2.28 -3.28 1.07; O(l) -2.96 -1.87 1.01"}}, "notes": ["Rh(CH2CHCH2)3* is bound differently on the clean face (Rh to 3 Rh; C to 1 Rh (×3); C to 2 Rh; H to 1 Rh), so the two faces' values are of unlike states.", "Some of the clean face's values are from a cell of another width.", "The two faces' tops are bound in unlike ways, so their difference includes a change of path."], "doubts": ["Some of these results are doubtful; see the notes after them."], "notes_on_the_results": {"doubts": ["On PET-MAD 8 of 64 starts of Rh(CH2CHCH2)3* on the clean face broke up, so it may split as it lands. Its state is only the lowest that stayed whole."]}, "run_times": ["a search for a fragment's layers with the learned potential PET-MAD (133 atoms): 1,316 s on 16 vCPUs (AMD EPYC).", "anneals by molecular dynamics, and relaxations with a learned potential, and not DFT (116 atoms): 147 s on one shared H100.", "relaxations with a learned potential, and not DFT (116 atoms): 1 s on one shared H100.", "rev-vdW-DF2 relaxation of a slab in our DFT code, 4 runs (116 atoms): 80 to 96 s each on 16 vCPUs (AMD EPYC).", "rev-vdW-DF2 single point on a slab in our DFT code, with a search for lower electronic states, 4 runs (116 to 142 atoms): 58 to 1,142 s each on 16 vCPUs (AMD EPYC).", "a search for a fragment's poses with the learned potential PET-MAD (125 atoms): 641 s on 16 vCPUs (AMD EPYC).", "a search for a step's saddles with the learned potential PET-MAD, 3 runs (126 to 142 atoms): 1,116 to 4,362 s each on 16 vCPUs (AMD EPYC, Intel Xeon).", "a search for a fragment's poses among spectators with the learned potential PET-MAD (141 atoms): 646 s on 16 vCPUs (Intel Xeon).", "rev-vdW-DF2 search for a saddle and its ends in our DFT code, with the learned potential PET-MAD choosing the steps (142 atoms): 5,454 s on 16 vCPUs (Intel Xeon).", "r²SCAN+rVV10 single point on a slab in our DFT code, with a search for lower electronic states, 2 runs (116 to 142 atoms): 481 to 560 s each on 16 vCPUs (AMD EPYC).", "optB88-vdW single point on a slab in our DFT code, with a search for lower electronic states, 2 runs (116 to 142 atoms): 154 to 188 s each on 16 vCPUs (AMD EPYC).", "RPBE single point on a slab in our DFT code, with a search for lower electronic states, 2 runs (116 to 142 atoms): 140 to 218 s each on 16 vCPUs (AMD EPYC, Intel Xeon).", "rev-vdW-DF2 force constants of an adsorbate by finite differences in our DFT code, 5 runs (142 atoms): 1,233 to 5,273 s each on 16 vCPUs (AMD EPYC, Intel Xeon)."]}